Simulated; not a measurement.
{"title": "Selective deposition: binding and first reactions of HfI₄ [hafnium tetraiodide] on bare Mo(110)", "notation": "A star marks what is bound to the surface.", "series": [{"series": "Selective deposition: HfI₄ [hafnium tetraiodide] on each surface", "what_changes": "the surface"}, {"series": "Selective deposition: each precursor on bare Mo(110)", "what_changes": "the precursor"}], "method": {"slab": "The slab was cut from the bulk crystal, with 4 atomic layers. The lowest 2 are held at the bulk's places. For this record DFT relaxed all but the 32 held atoms of the slab's 64 (Mo₆₄), in a periodic cell of 10.89 by 10.89 Å at 109° (1.12 nm²) that is 25 Å high.", "dft": "Plane-wave PAW DFT, with a cutoff of 510 eV (around which the plane waves fade out), a 3×3 mesh of k-points centred on Γ, Gaussian smearing of 0.2 eV and a dipole correction. Each gas is one molecule in a box, at the same cutoff. Structures were converged on r²SCAN+rVV10's own forces, to 0.03 eV/Å unless a doubt says otherwise, by our optimiser, in which a learned potential only chooses the next point. Each energy is then a single point with a search for lower electronic states, magnetic ones included. The values in optB88-vdW, rev-vdW-DF2 and RPBE are such single points on r²SCAN+rVV10's structures, and not those methods' own minima or saddles. RPBE has no dispersion term, so can put a state that dispersion binds, as it does a large adsorbed molecule, far too high.", "search_for_poses": "Poses of the whole molecule were proposed by the learned potential PET-MAD-S 1.6.0 and another learned potential, from 208 starts and by brief heating. DFT relaxed 6 of the lowest. The bound state is the lowest that stayed whole, of those and of the reactions' own starts, and a lower one may exist.", "search_for_reactions": "The sorts of reaction were chosen by rule, from the molecule's groups and the face's sites. Each was searched with the potential PET-MAD (PET-MAD-S 1.6, learned from r²SCAN without spin), with D3(BJ) added, from many docked starts at a few sites of each kind and from the lowest poses, by climbing from half-made bonds and by driving them. DFT followed the likeliest paths of the likeliest sorts, going by their tops and by how firmly their products are held. A product is its own path's, and a lower one may lie at another site. No barrier was searched for between the gas, the bound state and a path's own start. A lower path, or another reaction altogether, may exist.", "states": "All of these are r²SCAN+rVV10's, unless a key names another method. An atom's number is its place in the cell, and a bonded neighbour is any atom within about 1.3 times the sum of the covalent radii, which at a saddle can be a mere contact. Energies count from the surface before the step, with any arriving gas far away. An imaginary wavenumber is from DFT's curvature along a direction that the optimiser's model gave, so its size is a lower limit. Where a molecule has no bound empty level, its LUMO is a state of its box. A d band's centre is taken from 10 eV below the Fermi level to 5 eV above. The dipole is the whole cell's, and is positive where its positive end is on top. Positions are those of the molecule and the atoms that hold it, with the vacuum along +z."}, "known_errors": ["This method's transition states missed our check against measurements: r²SCAN+rVV10 put 18 of 19, mostly of small molecules on silicon and metals, lower against the gas than experiments do, and was off by 0.38 eV on average (76% of their mean size, or 3.7 decades in a rate at 250 °C), and rev-vdW-DF2 by 0.30 eV (59%). A second check judged r²SCAN+rVV10's mean errors by pass marks that we fixed beforehand. Its measurements are mostly of small molecules, and its desorptions mostly of weakly bound ones, near 200 K. The 55 free-energy barriers to desorption from metals were 22% off, mostly too high, which passes, but is no better than guessing one value for all (rev-vdW-DF2 was 30% off, mostly too low, and misses). Without Au and Ag r²SCAN+rVV10's error is 32%, which would miss. The 31 on bare oxides and graphite were 18% off, which passes (rev-vdW-DF2 was 29% off, and misses). The 20 prefactors of desorption were 1.5 decades off, mostly too high, which only just passes, but is no better than guessing one value for all. The 16 free-energy barriers to a first reaction on metals were 26% off, mostly too low, which misses (rev-vdW-DF2 was 26% off, mostly too low, and misses). The 14 free-energy barriers to a layer's decomposition on metals were 51% off, mostly too high, which misses, and is no better than guessing one value for all (rev-vdW-DF2 was 50% off, and misses). The worst was four times too high, in a perfect layer that left its fragments no free site, and 3 more layers gave no value. The 10 chances that a precursor reacts at a collision were 4.2 decades off, too high in 8, which misses, and is no better than guessing one value for all (rev-vdW-DF2 was 4.0 decades off, too high in 8, and misses). About half of those references are our estimates from the dose that saturates a face, whereas the calculation is for its best site. The 12 chances that H₂ or CH₄ reacts at a collision with a metal were 1.6 decades off, too high in 12, which passes (rev-vdW-DF2 was 1.0 decades off, too high in 10, and passes). The 43 full layers' densities were 27% off, which misses. On metals the outcome was right for 42 of 43 molecules that react on heating, and 18 of 27 that leave whole, which misses. Another 5 of its slowest cases hadn't ended. No rate was checked for a precursor of Mo, Ru or Hf, on a native oxide, or for any precursor on a layer.", "In r²SCAN+rVV10, 39 bound states moved by 0.02 eV on average (1% of the binding), and by 0.2 eV at most. The tops of 34 fastest reactions moved by 0.11 eV (11% of the barrier): four were lower by 0.1 to 0.5 eV, and three were higher, the worst by 0.8 and 1.2 eV. Once a slower reaction's top fell by 0.5 eV, which made it the fastest. Both searches share their potentials and their rules for sites, so they can miss the same path.", "Outside the rates, energies are electronic ones, extrapolated to no smearing, with no zero-point, thermal or entropy terms and no spin–orbit coupling. They hold for this slab and coverage, and the slab's size wasn't varied for this case.", "The face is one ideal slab, without steps, defects or impurities other than any that its description names, and it carries one such molecule in each cell.", "These are calculated steps on ideal slabs, and no forecast of whether or where a film grows, even where the methods agree. A rule that we built on such steps called 22 of 50 published cases of selective deposition rightly (44%), where always saying “no selectivity” gets 25."], "binding": {"value": {"quantity": "adsorption energy, which is negative where it binds. With its sign turned it's the barrier to desorption, if none lies in the way of adsorption", "eV": {"r²SCAN+rVV10": -5.7, "optB88-vdW": -4.99, "rev-vdW-DF2": -5.21, "RPBE": -2.91}, "agreement": "The slab's 3 methods with dispersion agree on the sign, and span 0.71 eV, or 12% of r²SCAN+rVV10's value. RPBE, without dispersion, has the same sign as r²SCAN+rVV10."}, "relaxed_poses_above_the_lowest_in_r²SCAN+rVV10_eV": "0.00, 0.04, 0.14, 0.14, 0.52, 0.59 (it reacted). These are the relaxations' own energies, before any search for a lower magnetic state.", "held_by": "4 bonds between its Hf and the face's Mo and 10 bonds between its I and the face's Mo", "shortest_distances_Å": {"its Hf to the face's Mo": 2.73, "its I to the face's Mo": 2.81}, "its_most_stretched_bond": "Hf–I, by 19%", "states": {"the surface alone": {"bonded_neighbours_Å": {"Mo52": "10 Mo at 2.65 to 3.14", "Mo53": "10 Mo at 2.65 to 3.14"}, "bader_charges_e": {"Mo52": -0.07, "Mo53": -0.07}, "work_function_eV": 4.74, "d_band_centres_from_the_fermi_level_eV": {"Mo52": -0.34, "Mo53": -0.34}, "dipole_e_Å": 0.08}, "the free molecule": {"bonded_neighbours_Å": {"Hf65": "I68 2.66, I67 2.66, I69 2.66, I66 2.66"}, "bader_charges_e": {"Hf65": 2.0}, "homo_lumo_gap_eV": {"r²SCAN+rVV10": 3.94}}, "the bound molecule": {"bonded_neighbours_Å": {"Mo52": "10 Mo at 2.67 to 3.20, Hf65 2.73, I68 2.89", "Mo53": "10 Mo at 2.67 to 3.20, Hf65 2.73, I67 2.89", "Hf65": "Mo52 2.73, Mo53 2.73, Mo56 2.92, Mo49 3.16, I69 2.86, I67 3.07, I68 3.07, I66 3.17"}, "bader_charges_e": {"Mo52": -0.07, "Mo53": -0.07, "Hf65": 1.32, "sum over the atoms from the gas": -0.82}, "work_function_eV": 3.83, "dipole_e_Å": 0.61}}, "vibrations": {"method": "r²SCAN+rVV10, harmonic, with imaginary wavenumbers written as negative", "moving_atoms": "HfI4", "zero_point_energy_less_the_reactants_eV": 0.01, "wavenumbers_per_cm": [146, 134, 117, 116, 109, 88, 78, 69, 63, 57, 55, 46, 44, 36, 35]}, "positions_Å": "Mo49 3.69 5.09 12.75; Mo51 5.48 -0.05 12.61; Mo52 4.51 2.55 12.59; Mo53 6.36 5.17 12.59; Mo55 8.19 0.01 12.65; Mo56 7.21 2.60 12.55; Mo57 9.13 5.12 12.61; Mo58 8.14 7.71 12.59; Mo60 9.98 2.54 12.65; Mo63 2.71 0.02 12.59; Hf65 5.66 3.70 14.78; I66 8.24 1.87 15.07; I67 7.71 5.97 15.01; I68 4.19 1.01 15.01; I69 3.43 5.28 15.60"}, "reactions": [{"sort": "scission of its Hf–I bond", "equation": "HfI₄ → HfI₃* + I*", "reacting_bonds": {"where_the_path's_search_began": "with only the ligand brought to a Mo atom bonded to ten Mo", "bonds_to_break": ["Hf65–I67"], "pairs_that_the_search_drew_together": ["I67–Mo49"]}, "outcome": "No barrier was found along this path. DFT followed it downhill to the reacted state. It starts 0.38 eV below the reactants apart, with the gas's nearest atom 4.1 Å from one of the surface's. The product has a lower form, which a learned potential found and DFT relaxed, and the way to it wasn't calculated. The reaction energy is that form's.", "doubts": ["Some of these results are doubtful; see the notes after them."], "values": [{"quantity": "reaction energy with all the products on the surface, from the reactants apart", "eV": {"r²SCAN+rVV10": -5.37, "optB88-vdW": -4.69, "rev-vdW-DF2": -4.87, "RPBE": -2.81}, "agreement": "The slab's 3 methods with dispersion agree on the sign, and span 0.68 eV, or 13% of r²SCAN+rVV10's value. RPBE, without dispersion, has the same sign as r²SCAN+rVV10."}], "states": [{"state": "the path's start", "is": "no minimum, but the point from which DFT's free relaxation began, as the potential's search placed it", "energy_eV": -0.38, "lengths_Å": {"Hf65–I67": 2.68, "I67–Mo49": 4.12}}, {"state": "the path's end", "is": "a minimum", "energy_eV": -5.24, "lengths_Å": {"Hf65–I67": 4.79, "I67–Mo49": 3.62}, "bonded_neighbours_Å": {"Mo49": "10 Mo at 2.64 to 3.21, Hf65 2.88", "Hf65": "Mo50 2.69, Mo61 2.86, Mo49 2.88, Mo62 3.35, I69 2.74, I66 2.86, I68 3.05", "I67": "Mo52 2.83, Mo53 2.83, Mo56 2.83"}, "bader_charges_e": {"Mo49": -0.06, "Hf65": 1.4, "I67": -0.44, "sum over the atoms from the gas": -0.68}, "work_function_eV": 4.45, "dipole_e_Å": 0.23, "other_bonds_since_the_reactants": "Mo49–Hf65, Mo50–Hf65, Mo50–I68, Mo51–I68, Mo52–I67, Mo53–I67, Mo55–I68, Mo56–I67 and 5 more formed"}, {"state": "the settled product", "bonded_neighbours_Å": {"Mo49": "10 Mo at 2.61 to 3.23, Hf65 3.15", "Hf65": "I69 2.73, I66 3.00, I68 3.19, Mo61 2.73, Mo50 2.77, Mo62 2.99, Mo49 3.15", "I67": "Mo52 2.82, Mo53 2.84, Mo56 2.85"}, "bader_charges_e": {"Mo49": 0.02, "Hf65": 1.4, "I67": -0.44}, "work_function_eV": 4.41, "dipole_e_Å": 0.25}], "positions_Å": {"the settled product": "Mo49 3.54 5.19 12.70; Mo50 2.74 7.70 12.63; Mo51 1.74 10.31 12.61; Mo52 4.51 2.58 12.61; Mo53 6.32 5.16 12.59; Mo55 4.54 10.25 12.61; Mo56 7.33 2.54 12.63; Mo57 -1.76 5.15 12.62; Mo58 -2.75 7.74 12.64; Mo61 0.93 5.09 12.55; Mo62 0.00 7.68 12.58; Hf65 1.58 6.47 14.82; I66 -1.37 6.95 15.09; I67 5.89 3.54 14.88; I68 3.04 9.30 14.97; I69 2.79 5.24 16.94"}, "notes_on_the_results": {"doubts": ["The program warned of the electronic state or energy of the path's start (density in vacuum)."]}}], "rates": {"about": "Rates are by transition-state theory, from each named method's energies on r²SCAN+rVV10's structures, with a value for each temperature. The spread is the range of the methods' logarithms. rev-vdW-DF2 and optB88-vdW are close kin, so their agreement shows little. Gases are ideal, with their translation, rigid rotation, symmetry number and spin. Calculated vibrations are r²SCAN+rVV10's harmonic ones, of the whole molecule and of the surface's light atoms that it engages. A small imaginary one counts as real, and any under 50 cm⁻¹ is raised to that. Every site is taken to cover 0.2 nm², to match the calculated one, to ignore its neighbours and to trap each molecule that strikes it while it's empty. Desorption follows from that by detailed balance. “At once” marks a constant over kT/h, about 10¹³ s⁻¹, where this theory fails and no spread is given. A reaction's rate is how fast an unreacted site is converted for good, if that were its only reaction. A product can fall back until its by-product leaves, or until a further step uses it up, which is assumed to take a second. Only the time that a site spends unreacted is counted, so a rate can exceed that step's. The rate includes the wait for a molecule, so it can't exceed the collisions, and methods that all reach that limit may still differ on the barrier. Tunnelling, other conformers and a weakly bound molecule's free gliding are left out, so the spread isn't the whole error. These are single steps on an ideal face, and not rates of growth.", "celsius": [150, 250, 350, 450], "gas_pressure_Pa": 10, "log10_collisions_with_a_site_per_second": [4.0, 3.9, 3.9, 3.9], "the_whole_molecule": {"vibrations": "calculated", "entropy_of_adsorption_J_per_mol_K_at_250_C_and_1_bar": -190, "desorption": {"log10_prefactor_per_second_at_250_C": 17.6, "arrhenius_activation_energy_eV_at_250_C": {"r²SCAN+rVV10": 5.59, "rev-vdW-DF2": 5.1, "optB88-vdW": 4.88}, "log10_rate_constant_per_second": {"r²SCAN+rVV10": [-49.0, -36.3, -27.6, -21.4], "rev-vdW-DF2": [-43.2, -31.5, -23.6, -18.0], "optB88-vdW": [-40.5, -29.4, -21.9, -16.4], "spread": [8.5, 6.9, 5.7, 5.0]}}, "log10_share_of_sites_taken_if_it_did_not_react": {"r²SCAN+rVV10": [0.0, 0.0, 0.0, 0.0], "rev-vdW-DF2": [0.0, 0.0, 0.0, 0.0], "optB88-vdW": [0.0, 0.0, 0.0, 0.0], "spread": [0.0, 0.0, 0.0, 0.0]}}, "reactions": [{"equation": "HfI₄ → HfI₃* + I*", "note": "No barrier was found on the path to its product. By r²SCAN+rVV10 at 150 °C its product mostly falls back, so its rate rests on the assumed further step, and would be higher if that is quicker, as when its parts move apart on the metal or one of them desorbs.", "vibrations": "calculated", "log10_rate_of_first_reaching_its_product_per_site_per_second": {"r²SCAN+rVV10": [4.0, 3.9, 3.9, 3.9], "rev-vdW-DF2": [4.0, 3.9, 3.9, 3.9], "optB88-vdW": [4.0, 3.9, 3.9, 3.9], "spread": [0.0, 0.0, 0.0, 0.0]}, "log10_rate_per_site_per_second": {"r²SCAN+rVV10": [-4.0, -3.3, -2.7, -2.4], "rev-vdW-DF2": [-4.1, -3.4, -2.8, -2.4], "optB88-vdW": [-3.6, -3.0, -2.5, -2.2], "spread": [0.5, 0.4, 0.3, 0.2]}}]}, "run_times": ["placing of the adsorbate's starts, by geometry alone: 3 s on 4 vCPUs (Intel Xeon).", "relaxations with a learned potential, and not DFT, 2 runs (69 atoms): 2 to 21 s each on one shared H100.", "anneals by molecular dynamics, and relaxations with a learned potential, and not DFT, 2 runs (69 atoms): 35 to 38 s each on one shared H100.", "search for poses with the learned potential PET-MAD-S 1.6.0 and D3 (69 atoms): 506 s on 16 vCPUs (Intel Xeon).", "r²SCAN+rVV10 relaxation, with the learned potential PET-MAD choosing the steps, 8 runs (64 to 69 atoms): 94 to 233 s each on 16 vCPUs (AMD EPYC).", "r²SCAN+rVV10 single point, with a search for lower electronic states, 5 runs (64 to 69 atoms): 466 to 602 s each on 16 vCPUs (AMD EPYC).", "r²SCAN+rVV10 relaxation of a molecule in the DFT code, with the learned potential PET-MAD choosing the steps (5 atoms): 16 s on 8 vCPUs (AMD EPYC).", "r²SCAN+rVV10 single point of a molecule in the DFT code, with a search for lower electronic states (5 atoms): 25 s on 8 vCPUs (AMD EPYC).", "search for the step's paths with the learned potential PET-MAD and D3(BJ) (69 atoms): 999 s on 16 vCPUs (Intel Xeon).", "r²SCAN+rVV10 search for saddles and their ends in the DFT code, with the learned potential PET-MAD choosing the steps (69 atoms): 617 s on 32 vCPUs (AMD EPYC).", "rev-vdW-DF2 single point, with a search for lower electronic states, 4 runs (64 to 69 atoms): 265 to 799 s each on 16 vCPUs (AMD EPYC, Intel Xeon).", "optB88-vdW single point, with a search for lower electronic states, 4 runs (64 to 69 atoms): 266 to 343 s each on 16 vCPUs (AMD EPYC).", "RPBE single point, with a search for lower electronic states, 4 runs (64 to 69 atoms): 274 to 805 s each on 16 vCPUs (AMD EPYC, Intel Xeon).", "rev-vdW-DF2 single point of a molecule in the DFT code, with a search for lower electronic states (5 atoms): 19 s on 8 vCPUs (AMD EPYC).", "optB88-vdW single point of a molecule in the DFT code, with a search for lower electronic states (5 atoms): 19 s on 8 vCPUs (AMD EPYC).", "RPBE single point of a molecule in the DFT code, with a search for lower electronic states (5 atoms): 11 s on 8 vCPUs (AMD EPYC).", "r²SCAN+rVV10 force constants by finite differences in the DFT code, 2 runs (69 atoms): 870 to 1,018 s each on 16 vCPUs (AMD EPYC).", "r²SCAN+rVV10 force constants by finite differences in the DFT code (5 atoms): 155 s on 8 vCPUs (AMD EPYC)."]}